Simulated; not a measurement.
{"formula": "Ca5PbTe6", "space_group": "C2/m", "property": "orbital make-up of the electronic states", "method": {"name": "r²SCAN+rVV10, with Löwdin's projections of the states", "program": "our DFT code", "known_error": "In our tests on 61 crystals, our DFT code and VASP agreed within 0.05 eV on a centre and 1 point on a share nine times in ten, but another choice of orbitals often changes a share by 10 to 60% of itself, and typically moves a centre by 0.1 eV, or by 0.3 for an early metal's d and 0.7 for a metal's p."}, "notes": ["Our DFT code projects the states on free atoms' orbitals, made orthogonal by Löwdin's method, and our own script averages over energy, so counts and shares are approximate.", "A shell's centre is the mean energy of the middle 80% of its filled states, over all its element's atoms, and its marks are the means around their 10% and 90% points. Its count includes its share of the bonds, so a formally empty shell has one too.", "Energies are from the valence-band top, and states are counted down to −17 eV. A shell may have gaps between its marks, so its centre is a mean and needn't be a level. Weight in a distant band can pull a mark far out, and the centre too.", "The shares of the highest filled and the lowest empty state are means over any states that are degenerate with them. Those within 0.3 eV can differ, since a flatter band nearby can outweigh that state.", "The rest of the states lies in shells that aren't named, such as most elements' outer s, or in no orbital, as between the atoms. Most metals' empty p shells aren't projected on, so their neighbours' counts and shares take in part of that weight.", "The empty d shell of Ca is projected on for the shares, and not for the counts.", "The d shell of Ca is wide enough to take in part of the neighbours' states, so its weight in the filled states can be too high.", "These states are calculated without spin–orbit coupling, which would split Pb 6p and Te 5p.", "The remaining notes are on the crystal's structure and ground state.", "The gap in r²SCAN+rVV10 is typically 20 to 30% too narrow, by our tests.", "With spin–orbit coupling a gap in r²SCAN+rVV10 is usually too narrow, so it needn't be nearer the real one than the gap without."], "structure": {"cell": {"a": 7.815, "b": 13.535, "c": 7.811, "beta": 109.47}, "sites": [["Ca", "2a", 0, 0, 0], ["Ca", "4g", 0, 0.3357, 0], ["Ca", "4h", 0, 0.1674, 0.5], ["Pb", "2d", 0, 0.5, 0.5], ["Te", "4i", 0.2461, 0, 0.7516], ["Te", "8j", 0.2467, 0.1688, 0.247]], "relaxed_in": "r²SCAN+rVV10", "starting_structure": "a calculated one from the Alexandria database"}, "values": {"filled_shells": {"Pb 6s": {"electrons_per_atom": 2.0, "centre_eV": -6.96, "lower_mark_eV": -10.0, "upper_mark_eV": -1.0}, "Pb 6p": {"electrons_per_atom": 1.8, "centre_eV": null, "lower_mark_eV": null, "upper_mark_eV": -1.4}, "Te 5s": {"electrons_per_atom": 1.8, "centre_eV": -10.0, "lower_mark_eV": -10.5, "upper_mark_eV": -9.2}, "Te 5p": {"electrons_per_atom": 5.2, "centre_eV": -1.48, "lower_mark_eV": -2.8, "upper_mark_eV": -0.5}}, "shares_within_0.3_eV_of_the_valence_band_top_percent": {"Te 5p": 81, "Ca 3d": 10, "Pb 6s": 7, "Pb 6p": 1, "the rest": 2}, "shares_within_0.3_eV_of_the_conduction_band_bottom_percent": {"Ca 3d": 86, "Te 5p": 2, "the rest": 12}, "shares_of_the_highest_filled_state_percent": {"Te 5p": 97, "Pb 6p": 2, "the rest": 1}, "shares_of_the_lowest_empty_state_percent": {"Ca 3d": 88, "the rest": 12}}, "ground_state": {"method": "r²SCAN+rVV10", "program": "our DFT code", "energy_above_hull_meV_per_atom": 11, "magnetic_order": "none"}, "notes_on_the_results": {"notes": ["Part of Pb 6p lies far down, among the s bands, which pull its lower mark down to −10.0 eV, and can pull its centre too, which comes out at −3.26 eV, so neither is given as a value."]}, "run_times": {"this_property": ["Our DFT code, r²SCAN+rVV10 single point with density of states, 2 runs (12 atoms, 4×4×4 k-mesh, 648-point k-mesh for the density of states): 56 s to 1.9 min each on 16 vCPUs (Intel Xeon).", "Of these, the runs added for the analysis of the shells (methods run: r²SCAN+rVV10) used 31 vCPU-minutes.", "Of these, the runs added for the analysis of the band edges (methods run: r²SCAN+rVV10) used 15 vCPU-minutes.", "A calculation may also rest on runs that weren't added for it."]}}